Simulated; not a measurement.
{"formula": "Ca2SnGeSe4", "space_group": "P2/m", "property": "Bader charges", "method": {"name": "r²SCAN+rVV10, with Bader's analysis of the density", "program": "our DFT code", "known_error": "In our tests on over 100 crystals, our DFT code's and VASP's mean charges of an element differed by 0.01 e in the median, and by about 0.3 e at most, in perchlorates, where our DFT code's match a calculation with all the electrons."}, "notes": ["A Bader charge is not an oxidation state: in a salt it's usually smaller, and in an alloy it also counts how the atoms share the space.", "Our own script averages the atoms' charges, and gives any maximum of the density on a bond between two like atoms of a non-metal or metalloid to those atoms.", "The values leave out spin–orbit coupling.", "The remaining notes are on the crystal's structure and ground state.", "The gap in r²SCAN+rVV10 is typically 20 to 30% too narrow, by our tests."], "values": {"mean_charges_e": {"Ca": 1.48, "Sn": 0.98, "Ge": 0.8, "Se": -1.18}, "mean_basin_volumes_Å3": {"Ca": 13.9, "Sn": 22.6, "Ge": 19.3, "Se": 33.7}}, "structure": {"cell": {"a": 7.2, "b": 4.152, "c": 7.248, "beta": 109.29}, "sites": [["Ca", "1a", 0, 0, 0], ["Ca", "1e", 0.5, 0.5, 0], ["Sn", "1f", 0, 0.5, 0.5], ["Ge", "1g", 0.5, 0, 0.5], ["Se", "2m", 0.2585, 0, 0.7521], ["Se", "2n", 0.2592, 0.5, 0.2543]], "relaxed_in": "r²SCAN+rVV10", "starting_structure": "a calculated one from the Alexandria database"}, "ground_state": {"method": "r²SCAN+rVV10", "program": "our DFT code", "energy_above_hull_meV_per_atom": 103, "magnetic_order": "none"}, "run_times": {"this_property": ["Our DFT code, r²SCAN+rVV10 single point with Bader charges (8 atoms, 200 k-points): 27 s on 4 vCPUs (AMD EPYC)."]}}